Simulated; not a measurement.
{"formula": "Li(H2S)(SH)", "space_group": "C2/m", "property": "relaxed structure and formation energy", "method": {"name": "r²SCAN+rVV10", "program": "dft", "known_error": "On molecular and organic crystals with hydrogen in our tests, none with a Hubbard U, it put 14 formation energies 0.1 eV per atom below their measured enthalpies, and made volumes 5% too small, on average. Its competing phases and elements may have used any of our builds. Put on one zero, their energies agreed within 0.13 meV per atom in nine of ten, but about one magnetic run in fifty ended in another state."}, "notes": ["A learned potential took the relaxation's first steps, and DFT finished it. No distortion of lower symmetry was looked for, except any that an order of spins or orbitals brings, so the crystal may be unstable against one.", "The hull is built from a list of measured and predicted phases of these elements, in the same method. Most of those were relaxed by a learned potential and then loosely by DFT, which in a few left the potential's cell as it was.", "The formation energy leaves out zero-point energy, which matters with so much hydrogen.", "A label such as H1 counts that element's sites, in the structure's order.", "The formation energy is relative to bcc Li, H₂ molecules and orthorhombic S₈.", "Our list of phases has no other structure of this formula, so none was compared.", "The gap in r²SCAN+rVV10 is typically 20 to 30% too narrow, by our tests."], "structure": {"cell": {"a": 9.443, "b": 10.412, "c": 4.198, "beta": 108.5}, "sites": [["Li", "4g", 0, 0.1409, 0], ["H", "4i", 0.2552, 0, 0.876], ["H", "8j", 0.1127, 0.3522, 0.6086], ["S", "4h", 0, 0.2622, 0.5], ["S", "4i", 0.2158, 0, 0.1572]], "relaxed_in": "r²SCAN+rVV10", "before_relaxation": {"source": "a calculated one, made by putting other elements into a structure from the Materials Project or the Crystallography Open Database and relaxing it with the learned potential PET-OMat", "space_group": "C2/m", "cell": {"a": 9.692, "b": 10.621, "c": 4.326, "beta": 111.89}, "sites": [["Li", "4g", 0, 0.1405, 0], ["H", "4i", 0.2471, 0, 0.9117], ["H", "8j", 0.1128, 0.3501, 0.606], ["S", "4h", 0, 0.2603, 0.5], ["S", "4i", 0.2149, 0, 0.1901]]}}, "values": {"formation_energy_eV_per_atom": -0.487, "energy_above_hull_meV_per_atom": 35, "cohesive_energy_eV_per_atom": 2.95, "band_gap_eV": 4.36, "gap_is_direct": false, "least_direct_gap_eV": 4.43, "density_g_per_cm3": 1.26, "volume_Å3_per_atom": 16.31, "magnetic_order": "none", "dimensions_of_bonding": 1, "is_polar": false, "nearest_neighbours_Å": {"H–S": 1.35, "Li–S": 2.43}, "neighbours": {"Li": "4 S (2 at 2.43 and 2 at 2.45 Å) [LiS₄ tetrahedron, angles 106 to 118°]", "H1": "1 S at 1.35 Å, facing 1 S at 2.92 Å (S–H···S 158°)", "H2": "1 S at 1.38 Å, facing 1 S at 2.22 Å (S–H···S 172°)", "S1": "2 H at 1.38 Å (95° apart) and 2 Li at 2.45 Å (Li–S–Li 118°)", "S2": "1 H at 1.35 Å and 2 Li at 2.43 Å (Li–S–Li 74°)"}, "shortest_distances_of_other_pairs_Å": {"Li–Li": 2.93}, "lowest_mixture_of_other_formulas": [{"formula": "H2S", "space_group": "Pbcm", "share_of_atoms": 0.5, "formation_energy_eV_per_atom": -0.175, "structure_is_from": "the Materials Project"}, {"formula": "LiSH", "space_group": "P4_2/mbc", "share_of_atoms": 0.5, "formation_energy_eV_per_atom": -0.87, "structure_is_from": "the Materials Project"}], "energy_above_that_mixture_meV_per_atom": 35}, "notes_on_the_results": {"notes": ["Through its 4 S, Li shares an edge with 1 Li, and corners with 2 Li (Li–S–Li 118°).", "The strongest bonds, judged by their lengths, form chains, and the shortest contact between those is H–S at 2.22 Å. Between atoms other than H it is S–S at 3.60 Å.", "No moments survive from a start with parallel spins.", "The band gap is indirect, from the zone-boundary point k = (0.5, 0.5, 0) to Γ. The least direct gap lies at Γ. Here k is in the reciprocal axes of the conventional cell."]}, "run_times": {"relaxation_and_ground_state": ["The learned potential PET-MAD, first guess at the structure, which DFT may not use (12 atoms): 12 s on 4 vCPUs (AMD EPYC).", "r²SCAN+rVV10 single point (12 atoms, 54 k-points, spin-polarised): 14 s on 4 vCPUs (Intel Xeon).", "r²SCAN+rVV10 relaxation, 2 runs (12 atoms): 10 s (54 k-points, 12 steps) and 13 s (216 k-points, 2 steps) on 16 vCPUs (Intel Xeon).", "r²SCAN+rVV10 single point with band energies (12 atoms, 54 k-points, bands at 90 k-points): 5 s on 16 vCPUs (Intel Xeon).", "r²SCAN+rVV10 single point with band energies (12 atoms, 54 k-points, bands at 27 k-points): 9 s on 4 vCPUs (Intel Xeon).", "Together these used 9.8 vCPU-minutes."]}}